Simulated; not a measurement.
{"formula": "Ba4CaCu2O6(CO3)", "space_group": "Amm2", "property": "lattice thermal conductivity", "of": {"temperature_K": 300}, "method": {"name": "the phonons' Boltzmann equation by relaxation times, with three-phonon and isotope scattering, and wave-like tunnelling between branches, on forces from r²SCAN", "program": "The DFT code and phono3py 4.13, with our own scripts for the force constants", "known_error": "In our tests near 300 K, some in PBEsol, crystals that were too anharmonic for this method or had imaginary modes came out at 0.3 to 4 times the measured value."}, "notes": ["The crystal is taken as perfectly ordered, and any mixing of its elements on one kind of site, as in a solid solution, would usually lower the conductivity, and greatly if their masses differ widely.", "An element's sites are numbered in the order in which the structure lists them.", "Wavevectors q are in the reciprocal axes of the conventional cell."], "caution": "Some of these results are doubtful; see the notes after them.", "structure": {"cell": {"a": 8.188, "b": 8.032, "c": 8.271}, "sites": [["Ba", "8f", 0.2333, 0.2479, 0], ["Ca", "2a", 0, 0, 0.254], ["Cu", "2a", 0, 0, 0.7512], ["Cu", "2b", 0.5, 0, 0.2672], ["C", "2b", 0.5, 0, 0.7776], ["O", "2a", 0, 0, 0.5295], ["O", "2a", 0, 0, 0.9748], ["O", "2b", 0.5, 0, 0.9342], ["O", "4c", 0.2812, 0, 0.2641], ["O", "4c", 0.3624, 0, 0.702], ["O", "4d", 0, 0.2253, 0.7513]], "relaxed_in": "r²SCAN", "starting_structure": "a calculated one from the Materials Project"}, "values": {"conductivity_W_per_m_K": null}, "ground_state": {"method": "r²SCAN", "program": "dft", "energy_above_hull_meV_per_atom": 0, "magnetic_order": "none"}, "notes_on_the_results": {"notes": ["The conductivity isn't settled, since the fitted force constants give imaginary phonons, among them one of 10i cm⁻¹ at q = (0, 1/2, 1/2) (in the Brillouin zone of Amm2), with 64% of its kinetic energy on O (49% on O5) and 29% on Ba, which may be the fit's error or a real instability.", "With the imaginary modes simply left out, phono3py gives 0.97 W/(m K) at 300 K, as a mean over directions, with principal values from 0.89 to 1.0. That is by relaxation times and tunnelling, and without four-phonon scattering. It may be far off, and counts as no value. In our test in DFT, five real crystals with modes of up to 110i cm⁻¹ came out at 0.3 to 1.9 times their measured conductivities.", "Its harmonic spectrum, by frozen waves, leaves it unsettled whether any mode is imaginary. The lowest came out at 3i cm⁻¹ at q = (0, 1/2, 1/2).", "The remaining notes are on the crystal's structure and ground state.", "At its size, the gap in r²SCAN is typically 20 to 40% too narrow, by our tests, and can be under half the real one."]}, "run_times": {"this_property": ["Drawing of randomly displaced supercells: 2 s on 4 vCPUs (Intel Xeon).", "r²SCAN single point, 84 runs: from 6 s (51 atoms, 2×2×2 k-mesh) to 59 s (85 atoms, 12 k-points) on 16 vCPUs, summing to 27 min.", "r²SCAN single point, 2 runs (51 atoms, 6 k-points): 22 to 24 s each on 4 vCPUs (Intel Xeon).", "r²SCAN DFPT permittivity and Born charges with their ground state (17 atoms, 150 k-points, further k-points of its own for the field's response): 1.7 min on 16 vCPUs (Intel Xeon).", "phono3py, harmonic phonons, after a fit of force constants to given forces (17 atoms, 350 q-points): 93 s on 16 vCPUs (AMD EPYC).", "phono3py, phonon Boltzmann transport by relaxation times with three-phonon scattering, after a fit of force constants to given forces (17 atoms, 350 q-points): 2.4 min on 16 vCPUs (AMD EPYC).", "Together these used 8.7 vCPU-hours."]}}